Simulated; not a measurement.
{"material": "amorphous SiO₂/largely crystalline HfO₂ with an oxide layer of 50% W and 50% Zr, at 10.9×10¹⁴ cations/cm²", "family": "thinner and thicker dipole layers between amorphous silica and largely crystalline hafnia", "design": {"dopant": "Zr", "codopant": "W", "share": 50, "cations": 12}, "added_cations_1e14_per_cm2": {"W": 5.44, "Zr": 5.44}, "method": "Learned potentials made this structure. NEP89 quenched the two films, and PET-MAD relaxed them, and then, with every mass set to 25 u, melted the middle of the stack at 5000 K, held it at 3200 K for 4.5 ps, cooled it to 1400 K in 9 ps and then to 100 K, and relaxed it. r²SCAN at 500 eV (PAW, Γ point, dipole correction) then relaxed it for up to 12 steps, towards 0.12 eV/Å. Atoms tagged 0 stayed where the potentials put them, and those tagged 2 moved as one body. The undoped stacks' and crystalline oxides' values were calculated beforehand in the DFT code, with the same PAW files. A threshold shift is the vacuum step of a blank, which is the same stack with a layer of HfO₂, less this stack's. The blank's layer has as many cations as this one. What HSE06 adds to the blank is taken from a blank with eight. No cell was tested for whether bonds still join the silica to the hafnia.", "check_against_measurements": "At this dose the method failed its check. With La, Al and Y, mean shifts from the blank were 0.37 V off, where predicting no shift gives 0.29, though the three came out in the measured order. From the stack with no layer, which wasn't the check's zero, they were 0.20 V off. The measured values were interpolated or scaled from other doses, and the other elements and quantities are unchecked at this one. No measured shift was compared for W. No measured shift was compared for Zr.", "limits": "There is no silicon channel, gate metal or fixed charge, and the layer was put at the interface by hand. The potentials have no explicit long-range electrostatics. PET-MAD's energies favour large dipoles more than r²SCAN's do, so it probably exaggerates differences between layers. The slab's free faces can set its gap. The melt's height is fixed by an assumed volume for each oxide, which the added thickness mostly repeats.", "note": "This is one small glass. Its step scatters from glass to glass by 0.6 to 1.2 V, depending on the layer, so only the mean of many is a prediction. A state's shares are as the DFT code divides it among the atoms, and another division would give other shares.", "zero_of_the_shifts": "The blank only adds HfO₂ to HfO₂, which should shift nothing, yet its vacuum step lies 0.41 ± 0.05 V from that of the stack with no layer, for an unknown cause. So the zero of these shifts is unsure by about that much, and those from the blank were mostly more negative than the measured ones. This layer's mean shift is negative from the blank and positive from the stack with no layer, so the calculation doesn't show which way it moves a threshold.", "threshold_shift_of_all_cells_V": {"mean": -0.16, "standard_error": 0.068, "cells": 128, "mean_from_the_stack_with_no_layer": 0.25}, "r2SCAN": {"vacuum_step_hafnia_less_silica_eV": -1.245, "slab_gap_eV": 2.313, "highest_filled_state_shares": {"Si": 0.0, "O": 0.95, "Hf": 0.05, "Zr": 0.0, "W": 0.0}, "lowest_empty_state_shares": {"Si": 0.0, "O": 0.39, "Hf": 0.04, "Zr": 0.02, "W": 0.56}, "threshold_shift_V": -0.442, "largest_force_left_eV_per_angstrom": 0.064, "dopants": {"W": {"effective_coordination_number": 4.34, "oxygen_bond_angstrom": 1.82, "share_of_its_oxygens_on_Si": 0.12, "share_of_its_oxygens_on_Hf": 0.28}, "Zr": {"effective_coordination_number": 4.86, "oxygen_bond_angstrom": 2.059, "share_of_its_oxygens_on_Si": 0.35, "share_of_its_oxygens_on_Hf": 0.29}}, "Si_O_Si_bridges": 41, "oxygens_on_one_Si": 14, "O_O_bonds": 0}, "structure_from_the_learned_potentials": {"cell_angstrom": [10.5, 10.5, 32.0], "elements": "Si O Si O O O O O O Si O O O O Si Si O Si O Si O O O O Si O Si Si O O Si O O Si Si Si O O O Si O Si O O O Si Si Si Si O O O O O O O O O O O Si Si O O Si O O Si O O O O Hf O O O O O O O O O O O Hf Hf Hf O Hf O O O O O Hf Hf O O Hf O Hf O O O Hf O O O O Hf Hf O O Hf O O O O Hf Hf O O Hf Hf O O Hf O O Hf O O O Hf Hf O O O Hf O Hf O Hf O O Zr O Zr O O Zr O O W O W W O O Zr O O W O O O O O O O W O O O O O Zr O O O O O O Zr O W", "tags": "111010101100101011100001100001100000100110101101111001101110001000011100111121222112111212221112212122221211222122212111211211122111122112212222111111111111111111111111111111111111111111", "positions_angstrom": [[6.654, 9.058, 10.917], [10.46, 1.004, 10.289], [1.473, 5.854, 11.43], [9.895, 1.526, 6.36], [5.009, 8.072, 17.657], [2.95, 8.216, 5.638], [5.923, 6.194, 12.311], [3.954, 6.67, 9.062], [2.838, 9.155, 15.988], [10.326, 0.716, 11.866], [7.539, 0.433, 5.591], [5.524, 9.154, 5.563], [1.271, 7.349, 11.979], [8.316, 4.594, 8.003], [1.854, 8.076, 16.685], [4.426, 3.384, 8.886], [4.207, 0.487, 11.958], [7.294, 4.209, 9.23], [1.96, 2.636, 10.591], [0.412, 2.685, 6.903], [1.203, 8.597, 7.549], [1.874, 0.763, 8.527], [1.94, 2.366, 6.486], [7.379, 5.423, 10.272], [7.387, 6.332, 11.578], [10.326, 4.081, 6.338], [7.068, 9.426, 6.033], [8.041, 10.284, 8.632], [0.317, 2.795, 8.532], [5.264, 8.669, 10.196], [4.748, 2.045, 11.835], [9.375, 7.399, 7.583], [2.1, 6.208, 7.132], [9.219, 7.242, 5.966], [4.06, 9.236, 6.292], [2.875, 1.327, 7.337], [0.439, 4.782, 12.097], [3.12, 4.274, 8.557], [8.546, 5.795, 5.641], [7.811, 2.357, 11.755], [9.53, 6.579, 15.044], [1.636, 7.568, 6.359], [7.644, 7.813, 10.994], [5.764, 4.244, 8.532], [7.702, 2.922, 10.2], [4.758, 9.767, 12.888], [8.265, 1.59, 6.468], [3.978, 8.3, 9.316], [1.187, 8.621, 10.974], [4.646, 2.791, 10.392], [7.452, 10.207, 10.112], [0.289, 7.352, 5.433], [3.415, 0.221, 6.293], [8.409, 3.478, 12.748], [2.614, 8.778, 10.138], [9.588, 9.929, 8.297], [6.307, 2.01, 12.246], [6.295, 9.51, 12.42], [0.567, 9.757, 11.963], [7.849, 1.303, 8.047], [10.303, 8.498, 8.346], [2.657, 5.803, 8.607], [1.54, 5.854, 9.807], [7.112, 9.356, 7.665], [8.732, 4.411, 6.459], [4.313, 8.902, 7.844], [8.168, 8.371, 5.432], [1.089, 1.808, 9.514], [0.693, 1.695, 12.818], [0.054, 8.201, 9.896], [4.19, 2.051, 7.983], [7.878, 3.098, 5.967], [5.806, 8.171, 22.488], [2.063, 1.094, 21.037], [7.646, 5.892, 22.888], [5.614, 7.231, 20.769], [0.761, 4.245, 26.568], [3.052, 9.122, 20.302], [4.263, 4.245, 26.568], [0.762, 9.494, 26.568], [9.514, 1.836, 24.558], [4.057, 0.697, 22.84], [4.134, 5.337, 18.92], [7.763, 9.493, 26.567], [6.073, 4.677, 22.265], [9.424, 6.72, 22.298], [3.372, 2.521, 21.564], [4.264, 9.493, 26.568], [2.527, 6.456, 22.427], [6.013, 9.811, 24.748], [6.011, 1.838, 24.558], [9.514, 9.81, 24.747], [4.84, 10.076, 14.488], [7.389, 3.023, 22.03], [5.207, 3.44, 19.097], [2.512, 8.343, 26.139], [4.259, 7.053, 26.506], [9.364, 1.51, 20.735], [9.514, 3.094, 26.14], [10.081, 1.263, 17.695], [4.263, 5.678, 25.038], [7.765, 4.244, 26.568], [7.765, 7.052, 26.508], [4.264, 1.804, 26.515], [9.486, 10.33, 22.043], [2.512, 4.563, 24.75], [2.407, 6.547, 20.36], [8.537, 7.093, 17.897], [9.514, 4.558, 24.746], [6.013, 3.093, 26.141], [9.514, 8.343, 26.139], [7.88, 0.58, 22.959], [0.763, 7.052, 26.512], [4.264, 0.431, 25.042], [2.507, 7.089, 24.554], [4.449, 5.811, 22.899], [0.764, 1.803, 26.514], [0.661, 5.811, 22.905], [8.376, 3.202, 20.319], [1.249, 8.309, 19.894], [2.515, 1.841, 24.56], [2.531, 4.364, 21.524], [2.135, 4.634, 19.485], [2.513, 3.095, 26.143], [0.728, 0.076, 22.947], [5.162, 1.963, 20.586], [2.57, 9.87, 22.209], [6.014, 4.561, 24.75], [6.014, 7.086, 24.556], [6.065, 1.341, 22.366], [8.64, 8.514, 22.189], [0.442, 3.381, 19.686], [6.293, 4.558, 20.298], [7.764, 0.428, 25.041], [0.762, 5.68, 25.038], [3.855, 8.326, 22.714], [0.113, 9.931, 20.166], [7.763, 1.802, 26.51], [0.764, 0.431, 25.041], [4.859, 3.189, 22.742], [7.765, 5.678, 25.039], [9.516, 7.086, 24.556], [6.013, 8.344, 26.138], [2.514, 9.815, 24.751], [4.844, 7.456, 15.013], [0.669, 1.397, 19.544], [6.999, 8.791, 15.996], [4.273, 6.515, 13.196], [3.238, 2.263, 15.886], [8.654, 4.358, 18.232], [4.228, 7.333, 19.356], [2.197, 0.806, 18.105], [3.959, 5.012, 14.851], [2.945, 0.674, 16.51], [1.285, 8.164, 21.985], [2.406, 4.888, 15.674], [5.231, 8.891, 16.007], [1.202, 0.608, 15.626], [9.218, 10.045, 15.22], [1.906, 3.2, 12.478], [9.972, 7.239, 20.249], [8.956, 5.169, 20.676], [9.407, 5.953, 18.96], [5.742, 3.629, 17.056], [2.262, 4.257, 17.308], [0.555, 5.79, 18.393], [7.168, 2.539, 18.847], [8.494, 6.095, 12.7], [8.038, 4.352, 15.598], [7.848, 1.712, 16.347], [9.954, 1.064, 15.896], [6.032, 9.896, 21.74], [1.228, 4.236, 14.501], [3.902, 8.387, 12.71], [9.88, 2.573, 15.032], [8.741, 1.024, 12.083], [9.384, 4.774, 13.818], [0.322, 8.513, 16.874], [2.891, 5.363, 12.124], [1.972, 6.659, 15.806], [2.363, 7.785, 18.181], [3.243, 2.96, 19.484], [4.664, 0.085, 16.915], [9.035, 8.093, 16.023], [3.798, 2.83, 12.877], [7.507, 3.321, 16.958]]}, "structure_after_r2SCAN": {"cell_angstrom": [10.5, 10.5, 32.0], "elements": "Si O Si O O O O O O Si O O O O Si Si O Si O Si O O O O Si O Si Si O O Si O O Si Si Si O O O Si O Si O O O Si Si Si Si O O O O O O O O O O O Si Si O O Si O O Si O O O O Hf O O O O O O O O O O O Hf Hf Hf O Hf O O O O O Hf Hf O O Hf O Hf O O O Hf O O O O Hf Hf O O Hf O O O O Hf Hf O O Hf Hf O O Hf O O Hf O O O Hf Hf O O O Hf O Hf O Hf O O Zr O Zr O O Zr O O W O W W O O Zr O O W O O O O O O O W O O O O O Zr O O O O O O Zr O W", "tags": "111010101100101011100001100001100000100110101101111001101110001000011100111121222112111212221112212122221211222122212111211211122111122112212222111111111111111111111111111111111111111111", "positions_angstrom": [[6.665, 9.06, 10.889], [10.473, 1.007, 10.295], [1.511, 5.857, 11.43], [9.895, 1.526, 6.36], [5.124, 8.231, 17.584], [2.95, 8.216, 5.638], [5.976, 6.269, 12.305], [3.954, 6.67, 9.062], [2.932, 9.282, 15.898], [10.336, 0.714, 11.867], [7.539, 0.433, 5.591], [5.524, 9.154, 5.563], [1.274, 7.346, 11.981], [8.316, 4.594, 8.003], [1.944, 8.208, 16.588], [4.426, 3.384, 8.886], [4.24, 0.511, 11.884], [7.293, 4.21, 9.223], [1.977, 2.632, 10.588], [0.412, 2.685, 6.903], [1.203, 8.597, 7.549], [1.874, 0.763, 8.527], [1.94, 2.366, 6.486], [7.362, 5.428, 10.259], [7.427, 6.36, 11.541], [10.326, 4.081, 6.338], [7.068, 9.426, 6.033], [8.041, 10.284, 8.632], [0.317, 2.795, 8.532], [5.27, 8.666, 10.187], [4.776, 2.069, 11.819], [9.375, 7.399, 7.583], [2.1, 6.208, 7.132], [9.219, 7.242, 5.966], [4.06, 9.236, 6.292], [2.875, 1.327, 7.337], [0.486, 4.771, 12.084], [3.12, 4.274, 8.557], [8.546, 5.795, 5.641], [7.832, 2.389, 11.754], [9.641, 6.672, 14.938], [1.636, 7.568, 6.359], [7.68, 7.834, 10.936], [5.764, 4.244, 8.532], [7.72, 2.932, 10.193], [4.774, 9.803, 12.834], [8.265, 1.59, 6.468], [3.98, 8.298, 9.311], [1.191, 8.613, 10.97], [4.657, 2.821, 10.391], [7.447, 10.234, 10.109], [0.289, 7.352, 5.433], [3.415, 0.221, 6.293], [8.438, 3.518, 12.729], [2.617, 8.774, 10.134], [9.588, 9.929, 8.297], [6.328, 2.041, 12.246], [6.311, 9.497, 12.396], [0.562, 9.747, 11.958], [7.849, 1.303, 8.047], [10.303, 8.498, 8.346], [2.657, 5.803, 8.607], [1.548, 5.862, 9.807], [7.112, 9.356, 7.665], [8.732, 4.411, 6.459], [4.313, 8.902, 7.844], [8.168, 8.371, 5.432], [1.095, 1.811, 9.512], [0.72, 1.672, 12.826], [0.058, 8.194, 9.893], [4.19, 2.051, 7.983], [7.878, 3.098, 5.967], [5.913, 8.369, 22.396], [2.181, 1.278, 20.941], [7.745, 6.112, 22.781], [5.726, 7.392, 20.691], [0.862, 4.464, 26.458], [3.156, 9.307, 20.198], [4.363, 4.465, 26.458], [0.863, 9.714, 26.459], [9.615, 2.055, 24.449], [4.157, 0.905, 22.748], [4.215, 5.52, 18.84], [7.863, 9.712, 26.458], [6.172, 4.902, 22.149], [9.524, 6.924, 22.188], [3.462, 2.72, 21.504], [4.364, 9.713, 26.458], [2.622, 6.654, 22.335], [6.114, 10.03, 24.639], [6.112, 2.057, 24.449], [9.614, 10.03, 24.638], [4.869, 10.185, 14.414], [7.494, 3.238, 21.924], [5.287, 3.599, 19.013], [2.612, 8.563, 26.029], [4.36, 7.273, 26.396], [9.486, 1.707, 20.641], [9.614, 3.313, 26.031], [10.209, 1.41, 17.602], [4.364, 5.898, 24.928], [7.865, 4.464, 26.459], [7.866, 7.271, 26.399], [4.365, 2.023, 26.406], [9.591, 10.54, 21.95], [2.613, 4.782, 24.64], [2.502, 6.746, 20.273], [8.627, 7.259, 17.756], [9.614, 4.777, 24.636], [6.114, 3.313, 26.032], [9.614, 8.562, 26.03], [7.986, 0.79, 22.846], [0.863, 7.271, 26.403], [4.365, 0.651, 24.933], [2.608, 7.309, 24.445], [4.546, 6.015, 22.795], [0.864, 2.022, 26.404], [0.753, 6.024, 22.8], [8.5, 3.396, 20.231], [1.349, 8.508, 19.796], [2.615, 2.06, 24.451], [2.606, 4.562, 21.45], [2.226, 4.826, 19.424], [2.613, 3.315, 26.033], [0.834, 0.285, 22.841], [5.25, 2.142, 20.493], [2.677, 10.066, 22.107], [6.115, 4.78, 24.641], [6.114, 7.306, 24.447], [6.169, 1.541, 22.26], [8.751, 8.717, 22.065], [0.537, 3.562, 19.599], [6.367, 4.734, 20.185], [7.865, 0.648, 24.931], [0.863, 5.9, 24.929], [3.962, 8.523, 22.605], [0.232, 10.133, 20.068], [7.864, 2.021, 26.401], [0.865, 0.65, 24.932], [4.97, 3.403, 22.622], [7.866, 5.897, 24.929], [9.617, 7.306, 24.447], [6.113, 8.563, 26.029], [2.615, 10.034, 24.642], [4.934, 7.565, 14.951], [0.796, 1.583, 19.455], [7.094, 8.935, 15.86], [4.316, 6.576, 13.172], [3.362, 2.381, 15.777], [8.753, 4.516, 18.15], [4.328, 7.511, 19.289], [2.327, 0.984, 18.009], [4.064, 5.094, 14.817], [3.054, 0.802, 16.412], [1.382, 8.369, 21.878], [2.502, 5.005, 15.625], [5.327, 9.015, 15.927], [1.301, 0.751, 15.551], [9.326, 10.202, 15.112], [1.927, 3.184, 12.477], [10.068, 7.433, 20.114], [9.038, 5.38, 20.574], [9.494, 6.141, 18.847], [5.83, 3.735, 16.974], [2.372, 4.36, 17.25], [0.638, 5.952, 18.275], [7.274, 2.692, 18.784], [8.558, 6.123, 12.637], [8.106, 4.471, 15.543], [7.969, 1.828, 16.287], [10.045, 1.215, 15.811], [6.12, 10.09, 21.644], [1.337, 4.327, 14.461], [3.895, 8.437, 12.682], [9.967, 2.739, 14.956], [8.759, 1.053, 12.087], [9.439, 4.824, 13.787], [0.407, 8.641, 16.738], [2.94, 5.396, 12.107], [2.077, 6.781, 15.732], [2.449, 7.946, 18.09], [3.324, 3.153, 19.432], [4.772, 0.216, 16.824], [9.134, 8.212, 15.872], [3.821, 2.839, 12.866], [7.595, 3.434, 16.904]]}, "run_times": ["melt and quench of 2 cells with the learned potential PET-MAD, 64 runs (186 atoms): 4,592 to 6,851 s each on 4 vCPUs (AMD EPYC).", "r²SCAN relaxation, 128 runs (186 atoms): 148 to 1,033 s each on 16 vCPUs (AMD EPYC, Intel Xeon).", "HSE06 single point, 4 runs (186 atoms): 611 to 1,264 s each on 16 vCPUs (AMD EPYC, Intel Xeon)."]}